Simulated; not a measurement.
{"formula": "EuGa2Se4", "space_group": "Fddd", "property": "a calculation that gave no result", "of": "relaxed structure and ground state", "method": {"name": "AM05", "program": "VASP 6.6.1", "in_general": "The crystal is relaxed with density functional theory in VASP, a plane-wave PAW code, using AM05, a GGA functional, with spin. DFT starts from a learned potential's guess (PET-MAD or PET-OMat) where that lies near the starting structure, and from the starting structure too where the guess goes far. A few collinear magnetic orders are tried wherever a moment survives, and the relaxation keeps the starting symmetry unless such an order lowers it. All this is at 0 K, for perfectly ordered crystals, without zero-point energy, spin–orbit coupling, a Hubbard U or long-range dispersion forces. VASP gives the energies, forces and stresses, and our own optimiser moves the atoms and the cell, with the stress corrected for the finite cutoff."}, "notes": ["Its times may leave out other runs that it had begun."], "structure": {"relaxed_in": null, "starting_structure": "a measured one from the Crystallography Open Database", "before_relaxation": {"space_group": "Fddd", "origin_choice": 2, "cell": {"a": 12.736, "b": 21.336, "c": 21.579}, "sites": [["Eu", "8a", 0.125, 0.125, 0.125], ["Eu", "8b", 0.125, 0.125, 0.625], ["Eu", "16g", 0.125, 0.125, 0.3731], ["Ga", "32h", 0.0842, 0.3044, 0.2498], ["Ga", "32h", 0.1233, 0.2614, 0.7506], ["Se", "32h", 0.0012, 0.2502, 0.3352], ["Se", "32h", 0.0014, 0.2502, 0.665], ["Se", "32h", 0.0008, 0.3432, 0.4986], ["Se", "32h", 0.0148, 0.0813, 0.751]]}}, "notes_on_the_results": {"notes": ["It was stopped before it finished."]}, "run_times": {"this_calculation": ["The learned potential PET-OMat, first guess at the structure, which DFT may not use (56 atoms): 11 s on 4 vCPUs (AMD EPYC).", "VASP, AM05 single point (56 atoms, 4 k-points, spin-polarised, light settings): 18 min on 32 vCPUs (AMD EPYC).", "The learned potential PET-OMat, finite-difference Hessian to precondition DFT's relaxation (56 atoms): 11 s on 4 vCPUs (Intel Xeon).", "VASP, AM05 relaxation, unfinished (56 atoms, 16 k-points, spin-polarised): 10 h on 32 vCPUs (Intel Xeon).", "Together these used 330 vCPU-hours."]}}